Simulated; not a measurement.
{"formula": "HfZr2Cu4Si4", "space_group": "Immm", "property": "plasma frequency and Fermi velocity", "method": {"name": "r²SCAN", "program": "The DFT code and BoltzTraP2 26.3.1", "known_error": "In our tests on 28 metals, its plasma frequencies missed the measured ones by 13% in the median and were mostly too high, most of all in the magnets Fe and FeSn, at 1.7 and 2.6 times the measured."}, "notes": ["BoltzTraP2 interpolated the bands from 210 irreducible k-points. The sums over the Fermi surface are at 300 K, without spin–orbit coupling. The plasma frequency is Drude's, unscreened. All electrons are taken to have one mean free path λ, which isn't calculated. Correlations that make electrons heavier are left out."], "structure": {"cell": {"a": 3.925, "b": 6.343, "c": 13.027}, "sites": [["Hf", "2a", 0, 0, 0], ["Zr", "4j", 0.5, 0, 0.3751], ["Cu", "8l", 0, 0.3079, 0.3302], ["Si", "4h", 0, 0.1929, 0.5], ["Si", "4i", 0, 0, 0.2145]], "relaxed_in": "r²SCAN", "starting_structure": "a calculated one from the Open Quantum Materials Database"}, "values": {"plasma_frequency_eV": 3.43, "rms_fermi_velocity_1e5_m_per_s": 3.9, "resistivity_times_mean_free_path_1e-16_ohm_m2": 18.5, "lowest_plasma_frequency_eV": 3.01, "highest_plasma_frequency_eV": 4.0, "resistivity_times_mean_free_path_along_best_axis_1e-16_ohm_m2": 13.7, "resistivity_times_mean_free_path_along_worst_axis_1e-16_ohm_m2": 22.9}, "ground_state": {"method": "r²SCAN", "program": "dft", "energy_above_hull_meV_per_atom": 13, "magnetic_order": "none"}, "notes_on_the_results": {"notes": ["The plasma frequency is 4.00 eV along b, 3.21 along a and 3.01 along c, with a root mean square of 3.43. On their own k-mesh, these sums have 0.44 states per eV and atom at the Fermi level.", "The resistivity times λ is 13.7 × 10⁻¹⁶ Ω m² along b, 22.0 along c and 22.9 along a, with a harmonic mean of 18.5."]}, "run_times": {"this_property": ["r²SCAN single point with band energies, 3 runs (11 atoms, 288 k-points): from 9 s (bands at 93 k-points) to 17 s (bands at 320 k-points) on 16 vCPUs (AMD EPYC), summing to 39 s.", "BoltzTraP2, band interpolation and Boltzmann transport, 2 runs (11 atoms, 5 bands): 4 s (93 irreducible k-points) and 5 s (210 irreducible k-points) on 4 vCPUs (AMD EPYC).", "Together these used 11 vCPU-minutes."]}}